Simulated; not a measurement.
{"series": "CH3CH(CH3)C(CH3)CH3*, on the clean faces of conductors", "what_changes": "the face", "about": "These values are gathered from the members' own records, and the series may have further members that aren't given here. A pair of members is compared in the methods that have both. The methods disagree on it if two put it in opposite orders, each by more than any stated margin, and it's otherwise too close to tell if one is within that margin. Signs are counted likewise. A percentage is null where the mean size is within the margin. Agreement between methods doesn't show that they're right.", "quantities": [{"quantity": "the energy of 6 CH4(g) → CH3CH(CH3)C(CH3)CH3* + 5.5 H2(g), in eV", "methods_and_checks": ["Plane-wave PAW DFT. rev-vdW-DF2 made the structures and vibrations, from starts that learned potentials proposed, and r²SCAN+rVV10, optB88-vdW and RPBE are single points on those structures. optB88-vdW is close kin to rev-vdW-DF2, so their agreement shows little, and RPBE has no dispersion, so it binds large fragments too weakly. A star marks what is adsorbed. Each fragment is alone in its cell on a clean face, where a film that grows is crowded and rough. Energies are electronic, with no zero-point energy unless they say so. Against 9 binding energies of H, O and small molecules on Ru, Rh and Ir, derived from measurements, the mean absolute error was 0.33 eV (29% of the mean size) in rev-vdW-DF2, 0.49 (43%) in r²SCAN+rVV10, 0.33 (29%) in optB88-vdW and 0.29 (25%) in RPBE. In rev-vdW-DF2, all of them were too strong. RPBE's error is mostly that of NH₃ and two alkanes, which it binds too weakly or not at all. In rev-vdW-DF2, 7 differences between them of over 0.2 eV (0.61 on average) were 25% off, and 100% had the right sign. So rev-vdW-DF2 missed our pass mark (0.2 eV and 25%, with differences under 50% off and 85% right in sign). Trends between faces are barely tested. No measured case had a halogen, a precursor or a large ligand, or was on Mo or a compound."], "members": [{"member": "CsCl-type RuSi(110)", "rev-vdW-DF2": 3.48, "r²SCAN+rVV10": 3.89, "optB88-vdW": 3.32, "RPBE": 5.7}, {"member": "Ru(0001)", "note": "In DFT 1 of its 4 starts didn't stay whole, and the lowest of those became CH3C(CH3)C(CH3)CH3* + H*, so this minimum may be a high and short-lived one, whose energy is no guide to how strongly the face binds it.", "rev-vdW-DF2": 3.17, "r²SCAN+rVV10": 3.35, "optB88-vdW": 3.17, "RPBE": 5.74}, {"member": "Ru(10-11)", "rev-vdW-DF2": 2.97, "r²SCAN+rVV10": 3.16, "optB88-vdW": 2.99, "RPBE": 5.46}, {"member": "Ru(10-15)", "rev-vdW-DF2": 2.62, "r²SCAN+rVV10": 2.77, "optB88-vdW": 2.64, "RPBE": 4.97}, {"member": "RuAl(100)", "rev-vdW-DF2": 3.18, "r²SCAN+rVV10": 3.74, "optB88-vdW": 3.07, "RPBE": 5.07}, {"member": "RuAl(110)", "note": "In DFT 2 of its 5 starts didn't stay whole, and the lowest of those became CH3CH(CH3)C(CH2)CH3* + H*, so this minimum may be a high and short-lived one, whose energy is no guide to how strongly the face binds it.", "rev-vdW-DF2": 3.28, "r²SCAN+rVV10": 3.55, "optB88-vdW": 3.32, "RPBE": 5.6}], "agreement": {"margin": 0.05, "all methods but RPBE": {"on_each_member's_sign": {"agree": 6, "disagree": 0}, "on_each_pair's_order": {"agree": 12, "disagree": 2, "too_close_to_tell": 1}}, "all methods": {"on_each_member's_sign": {"agree": 6, "disagree": 0}, "on_each_pair's_order": {"agree": 9, "disagree": 4, "too_close_to_tell": 2}}, "r²SCAN+rVV10 against rev-vdW-DF2": {"on_each_member's_sign": {"agree": 6, "disagree": 0}, "on_each_pair's_order": {"agree": 13, "disagree": 1, "too_close_to_tell": 1}, "mean_difference": 0.293, "mean_absolute_difference_as_percent_of_the_mean_size": 9.4, "mean_absolute_difference_in_changes_between_members_as_percent_of_their_mean_size": 53.8}, "optB88-vdW against rev-vdW-DF2": {"on_each_member's_sign": {"agree": 6, "disagree": 0}, "on_each_pair's_order": {"agree": 13, "disagree": 0, "too_close_to_tell": 2}, "mean_difference": -0.0317, "mean_absolute_difference_as_percent_of_the_mean_size": 1.9, "mean_absolute_difference_in_changes_between_members_as_percent_of_their_mean_size": 26.9}, "RPBE against rev-vdW-DF2": {"on_each_member's_sign": {"agree": 6, "disagree": 0}, "on_each_pair's_order": {"agree": 11, "disagree": 2, "too_close_to_tell": 2}, "mean_difference": 2.31, "mean_absolute_difference_as_percent_of_the_mean_size": 74.0, "mean_absolute_difference_in_changes_between_members_as_percent_of_their_mean_size": 80.9}}}]}